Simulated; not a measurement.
{"formula": "HfTi2PtN", "space_group": "P4/mmm", "property": "relaxed structure and formation energy", "method": {"name": "r²SCAN", "program": "dft", "known_error": "On compounds other than oxides and halides in our tests, it missed measured formation enthalpies by 0.06 eV per atom and volumes by 1.6% on average. Its competing phases and elements may have used any of our builds. Put on one zero, their energies agreed within 0.13 meV per atom in nine of ten, but about one magnetic run in fifty ended in another state."}, "notes": ["A learned potential took the relaxation's first steps, and DFT finished it. No distortion of lower symmetry was looked for, except any that an order of spins or orbitals brings, so the crystal may be unstable against one.", "The values with spin–orbit coupling rest on a further run, with no atom moved. All the others leave it out.", "The hull is built from a list of measured and predicted phases of these elements, in the same method. Most of those were relaxed by a learned potential and then loosely by DFT, which in a few left the potential's cell as it was.", "In our tests the cohesive energies of 22 transition metals missed by 0.4 eV per atom on average, and a compound carries its elements' errors in proportion.", "The states at the Fermi level are averaged over about 0.1 eV.", "The formation energy is relative to hcp Hf, ω-Ti (lower in r²SCAN than its usual form), fcc Pt and N₂ molecules.", "Our list of phases has no other structure of this formula, so none was compared."], "structure": {"cell": {"a": 4.094, "c": 4.354}, "sites": [["Hf", "1a", 0, 0, 0], ["Ti", "2e", 0, 0.5, 0.5], ["Pt", "1c", 0.5, 0.5, 0], ["N", "1b", 0, 0, 0.5]], "relaxed_in": "r²SCAN", "before_relaxation": {"source": "a calculated one from the Alexandria database", "space_group": "P4/mmm", "cell": {"a": 4.109, "c": 4.379}, "sites": [["Hf", "1a", 0, 0, 0], ["Ti", "2e", 0, 0.5, 0.5], ["Pt", "1c", 0.5, 0.5, 0], ["N", "1b", 0, 0, 0.5]]}}, "values": {"formation_energy_eV_per_atom": -1.315, "energy_above_hull_meV_per_atom": 55, "cohesive_energy_eV_per_atom": 6.56, "band_gap_eV": 0.0, "states_at_fermi_level_per_eV_per_atom": 0.49, "unenhanced_sommerfeld_coefficient_mJ_per_K2_per_mol_of_atoms": 1.16, "density_g_per_cm3": 11.0, "volume_Å3_per_atom": 14.59, "magnetic_order": "none", "formation_energy_with_spin_orbit_eV_per_atom": -1.318, "band_gap_with_spin_orbit_eV": 0.0, "states_at_fermi_level_with_spin_orbit_per_eV_per_atom": 0.54, "dimensions_of_bonding": 3, "is_polar": false, "nearest_neighbours_Å": {"Ti–N": 2.05, "Hf–N": 2.18, "Hf–Pt": 2.89}, "neighbours": {"Hf": "2 N at 2.18 Å (180° apart), 4 Pt at 2.89 Å and 8 Ti at 2.99 Å", "Ti": "2 N at 2.05 Å (180° apart), 4 Ti at 2.89 Å, 4 Hf at 2.99 Å and 4 Pt at 2.99 Å", "Pt": "4 Hf at 2.89 Å and 8 Ti at 2.99 Å [cuboctahedron]", "N": "4 Ti at 2.05 Å and 2 Hf at 2.18 Å [NTi₄Hf₂ octahedron]"}, "lowest_mixture_of_other_formulas": [{"formula": "Ti3PtN", "space_group": "R-3c", "share_of_atoms": 0.5, "formation_energy_eV_per_atom": -1.358, "structure_is_from": "Alexandria"}, {"formula": "Hf4Pt2N", "space_group": "Fd-3m", "share_of_atoms": 0.35, "formation_energy_eV_per_atom": -1.35, "structure_is_by_analogy": true}, {"formula": "Ti2N", "space_group": "P4_2/mnm", "share_of_atoms": 0.15, "formation_energy_eV_per_atom": -1.458, "structure_is_from": "the Materials Project"}], "energy_above_that_mixture_meV_per_atom": 55}, "notes_on_the_results": {"notes": ["No lower state came from starting with parallel or opposed spins. The first, coarse run had moments, which died in the relaxation."]}, "run_times": {"relaxation_and_ground_state": ["The learned potential PET-MAD, first guess at the structure, which DFT may not use (5 atoms): 14 s on 4 vCPUs (AMD EPYC).", "r²SCAN single point, 11 runs: from 8 s (5 atoms, 432 k-points, spin-polarised, light settings) to 30 s (10 atoms, 6×6×6 k-mesh, spin-polarised, light settings) on 4 vCPUs, summing to 2.5 min.", "r²SCAN relaxation, 2 runs (5 atoms, 500 k-points, spin-polarised, 6 steps): 22 to 31 s each on 4 vCPUs.", "r²SCAN single point with band energies (5 atoms, 588 k-points, bands at 283 k-points): 12 s on 4 vCPUs (AMD EPYC).", "r²SCAN single point with density of states (5 atoms, 250 k-points, 2,000-point k-mesh for the density of states): 10 s on 4 vCPUs (AMD EPYC).", "r²SCAN+SOC single point with density of states (5 atoms, 250 k-points, 2,000-point k-mesh for the density of states): 11 s on 16 vCPUs (AMD EPYC).", "Together these used 19 vCPU-minutes."]}}